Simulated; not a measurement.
{"formula": "Ca2(O2)Cl3", "space_group": "C2/m", "property": "relaxed structure and formation energy", "method": {"name": "r²SCAN", "program": "dft", "known_error": "On oxides and halides in our tests, it missed measured formation enthalpies by 0.07 eV per atom and volumes by 1% on average. Its competing phases and elements may have used any of our builds. Put on one zero, their energies agreed within 0.13 meV per atom in nine of ten, but about one magnetic run in fifty ended in another state."}, "notes": ["A learned potential took the relaxation's first steps, and DFT finished it. No distortion of lower symmetry was looked for, except any that an order of spins or orbitals brings, so the crystal may be unstable against one.", "The hull is built from a list of measured and predicted phases of these elements, in the same method. Most of those were relaxed by a learned potential and then loosely by DFT, which in a few left the potential's cell as it was.", "A label such as Cl1 counts that element's sites, in the structure's order.", "The formation energy is relative to fcc Ca, O₂ molecules and Cl₂ molecules.", "Our list of phases has no other structure of this formula, so none was compared.", "Its gap is called direct or indirect in the zone of the magnetic cell, which is twice as large as the crystal's primitive cell and folds its bands.", "Where the moments lie on non-metals, the gap in r²SCAN can be far narrower than a hybrid functional's.", "r²SCAN can choose the wrong magnetic order, or give one to a crystal that really has none."], "values": {"formation_energy_eV_per_atom": -2.174, "energy_above_hull_meV_per_atom": 71, "cohesive_energy_eV_per_atom": 4.14, "band_gap_eV": 1.87, "gap_is_direct": false, "least_direct_gap_eV": 1.94, "density_g_per_cm3": 2.35, "volume_Å3_per_atom": 22.03, "magnetic_order": "antiferromagnetic", "kind_of_order_is_decided_in_this_method": true, "net_moment_μB_per_formula_unit": 0.0, "dimensions_of_bonding": 3, "is_polar": false, "nearest_neighbours_Å": {"O–O": 1.34, "Ca–O": 2.33, "Ca–Cl": 2.73}, "neighbours": {"Ca": "2 O at 2.33 Å (33° apart) and 5 Cl (2 at 2.73, 1 at 2.83 and 2 at 2.89 Å)", "O": "1 O at 1.34 Å and 2 Ca at 2.33 Å", "Cl1": "4 Ca at 2.89 Å", "Cl2": "3 Ca (2 at 2.73 and 1 at 2.83 Å)"}, "lowest_mixture_of_other_formulas": [{"formula": "Ca4OCl6", "space_group": "P6_3mc", "share_of_atoms": 0.786, "formation_energy_eV_per_atom": -2.849, "structure_is_from": "the Materials Project"}, {"formula": "O2", "space_group": "C2/m", "share_of_atoms": 0.214, "formation_energy_eV_per_atom": -0.028, "structure_is_from": "the Materials Project"}], "energy_above_that_mixture_meV_per_atom": 71}, "structure": {"cell": {"a": 12.357, "b": 4.091, "c": 6.174, "beta": 98.79}, "sites": [["Ca", "4i", 0.3793, 0, 0.6913], ["O", "4g", 0, 0.3364, 0], ["Cl", "2c", 0, 0, 0.5], ["Cl", "4i", 0.2613, 0, 0.2611]], "relaxed_in": "r²SCAN", "before_relaxation": {"source": "a calculated one from the Alexandria database", "space_group": "C2/m", "cell": {"a": 12.647, "b": 4.125, "c": 6.392, "beta": 101.49}, "sites": [["Ca", "4i", 0.3823, 0, 0.6833], ["O", "4g", 0, 0.3353, 0], ["Cl", "2c", 0, 0, 0.5], ["Cl", "4i", 0.2534, 0, 0.2675]]}}, "notes_on_the_results": {"notes": ["Through its 2 O and 5 Cl, Ca shares edges with 6 Ca, and corners with 2 Ca.", "The relaxed crystal is itself among the listed phases, one from Alexandria."]}, "run_times": {"relaxation_and_ground_state": ["The learned potential PET-MAD, first guess at the structure, which DFT may not use (7 atoms): 13 s on 4 vCPUs (Intel Xeon).", "r²SCAN single point, 11 runs: from 5 s (7 atoms, 48 k-points, light settings) to 20 s (7 atoms, 270 k-points, spin-polarised) on 4 vCPUs, summing to 2.0 min.", "r²SCAN single point, 2 runs (spin-polarised): 8 s (7 atoms, 288 k-points) and 14 s (14 atoms, 144 k-points) on 16 vCPUs (Intel Xeon).", "r²SCAN relaxation (7 atoms, 72 k-points, spin-polarised, 7 steps): 7 s on 16 vCPUs (Intel Xeon).", "r²SCAN single point with band energies, 2 runs (14 atoms, 144 k-points, spin-polarised): 15 s (bands at 82 k-points) and 21 s (bands at 145 k-points) on 16 vCPUs (AMD EPYC).", "Together these used 26 vCPU-minutes."]}}